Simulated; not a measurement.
{"formula": "Ag2Si2O5", "space_group": "Pbcn", "property": "effective masses", "method": {"name": "r²SCAN without spin–orbit coupling or phonons, as the bare bands' conductivity masses, averaged over each edge's carriers at 300 K", "program": "The DFT code and BoltzTraP2 26.3.1"}, "notes": ["A carrier's mass is the harmonic mean over directions.", "The distance to the next band is the least at one k-point, among the states within 0.1 eV of the edge.", "Coordinates of k are in the reciprocal axes of the conventional cell.", "The remaining notes are on the crystal's structure and ground state.", "A crystal with this formula and space group has been made, but this one began from another, predicted structure, and needn't have the same arrangement of atoms.", "r²SCAN puts Cu's and Ag's filled d levels too high, so such a compound's gap is typically 0.8 to 1.5 eV too narrow, and can close."], "caution": "Some of these results are doubtful; see the notes after them.", "values": {"electron_mass_mₑ": 0.64, "electron_masses_by_direction_mₑ": {"along a": 0.56, "along c": 0.64, "along b": 0.75}, "electron_density_of_states_mass_mₑ": 0.63, "effective_density_of_conduction_states_at_300_K_per_cm3": 1.3e+19, "conduction_bottom_at": "Γ", "distance_to_the_next_conduction_band_eV": 0.22, "hole_mass_mₑ": 3.8, "hole_masses_by_direction_mₑ": {"along b": 2.5, "along a": 4.2, "along c": 6.5}, "hole_density_of_states_mass_mₑ": 5.2, "effective_density_of_valence_states_at_300_K_per_cm3": 3e+20, "valence_top_at": "near k = (0, 0.47, 0)", "distance_to_the_next_valence_band_eV": 0.0}, "structure": {"cell": {"a": 6.343, "b": 4.921, "c": 16.193}, "sites": [["Ag", "8d", 0.1172, 0.2708, 0.0385], ["Si", "8d", 0.1078, 0.265, 0.8381], ["O", "4c", 0, 0.7966, 0.25], ["O", "8d", 0.0445, 0.1962, 0.5859], ["O", "8d", 0.1749, 0.4142, 0.3432]], "relaxed_in": "r²SCAN", "starting_structure": "a calculated one from the Materials Project"}, "ground_state": {"method": "r²SCAN", "program": "dft", "energy_above_hull_meV_per_atom": 40, "magnetic_order": "none"}, "notes_on_the_results": {"notes": ["The gap of these bands, 1.67 eV, is well under HSE06's with spin–orbit coupling, 2.83, so their edges may be other states than the real ones, or have other shapes."], "on_the_method": {"known_error": "We have no test on bands as narrow as its holes', whose masses depend strongly on the functional, and whose real carriers often hop as small polarons."}}, "run_times": {"this_property": ["r²SCAN single point with band energies, 6 runs (36 atoms, 24 k-points): from 22 s (bands at 27 k-points) to 2.0 min (bands at 320 k-points) on 16 vCPUs (Intel Xeon), summing to 6.2 min.", "r²SCAN single point with band energies (36 atoms, 24 k-points, bands at 1 k-point): 72 s on 4 vCPUs (Intel Xeon).", "BoltzTraP2, band interpolation and Boltzmann transport (36 atoms, 10 bands, 458 irreducible k-points): 13 s on 4 vCPUs (AMD EPYC).", "Together these used 1.7 vCPU-hours."]}}